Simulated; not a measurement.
{"material": "amorphous Si₀.₉Mg₀.₁O₁.₉ on monolayer MoS₂", "family": "amorphous insulators on monolayer channels", "design": {"channel": "MoS2", "host": "Si", "guest": "Mg", "share": 0.1, "nitrogen": 0}, "what": "one cell of amorphous Si₀.₉Mg₀.₁O₁.₉", "formula": "Mg4O76Si36", "method": "Quenched from the melt with the learned potential PET-MAD, which also gave the vibrations, and relaxed with its cell in r²SCAN (our DFT code). The gap with vibrations is from one snapshot, so its difference from the gap at rest is noisy. A gap is at Γ. It passes over one filled level for every 20 anions, and up to as many empty ones that are spread over fewer than ten atoms. The optical permittivity is from r²SCAN in VASP.", "check_against_measurements": {"summary": "This method failed its check, against 20 barriers for holes by photoemission on MoS₂ and WS₂ of one or more layers. A change of insulator was 1.31 eV off (root mean square), where 0.5 was allowed and predicting no change gives 1.28. The values were 1.0 eV off, and the worst, one each of TiO₂ and ZnO, 2.5 eV. Three changes of channel on silica were 0.95 eV off, against 0.57. Six conduction edges by internal photoemission were from 0.4 eV too low to 1.4 eV too high. These figures are from before hydrogen was tethered to the anions in the melt. The channel's gap, which the barrier for electrons subtracts, is unchecked, as are the density, the permittivity and the bonds.", "properties": {}}, "caveats": ["By our own rule, a cell is partly crystallised if its cations' strongest Bragg peak is over half a perfect crystal's. Glassy ones have 0.15 to 0.4 of it, and some lie between.", "The hybrid's gaps of these glasses can miss those of real films by about 2 eV either way. Silica's is 9.9 eV against a measured 8.9 (Afanas'ev and Stesmans, 2000)."], "quench_ps": 13.8, "partly_crystallised": false, "density_g_cm3": 2.407, "optical_permittivity_zz": 2.243, "gap_ev": {"r2scan": 5.136, "hse06": 6.252, "dielectric_dependent_pbe0": 9.028, "dielectric_dependent_pbe0_with_vibrations": 8.587}, "cations": {"Mg": {"anions_around": 4.5, "median_bond_angstrom": 2.049}, "Si": {"anions_around": 4.0, "median_bond_angstrom": 1.623}}, "largest_force_left_ev_angstrom": 0.046, "structure_from_learned_potential": {"lattice_angstrom": [[11.731, 0.0, 0.0], [0.0, 11.731, 0.0], [0.0, 0.0, 11.731]], "sites_fractional": [["Si", 0.4992, 0.472, 0.4352], ["O", 0.5437, 0.3484, 0.9679], ["O", 0.8463, 0.7223, 0.208], ["O", 0.5012, 0.4649, 0.5743], ["O", 0.345, 0.6049, 0.6603], ["O", 0.9965, 0.9375, 0.1889], ["Si", 0.7889, 0.7867, 0.319], ["Mg", 0.577, 0.7631, 0.1916], ["O", 0.1841, 0.3829, 0.5904], ["Si", 0.704, 0.0345, 0.304], ["O", 0.2445, 0.6711, 0.0521], ["O", 0.0418, 0.329, 0.3396], ["Si", 0.4262, 0.4089, 0.9285], ["Si", 0.3814, 0.9891, 0.9692], ["O", 0.4167, 0.1712, 0.2491], ["O", 0.7038, 0.2095, 0.043], ["O", 0.3898, 0.5085, 0.0151], ["Si", 0.103, 0.8621, 0.2233], ["O", 0.7441, 0.0458, 0.6804], ["O", 0.5861, 0.0271, 0.2357], ["Si", 0.3113, 0.6052, 0.3479], ["Si", 0.1708, 0.2638, 0.6559], ["O", 0.8361, 0.4052, 0.3989], ["O", 0.0703, 0.7298, 0.246], ["Si", 0.6569, 0.2805, 0.9331], ["Si", 0.2178, 0.8006, 0.0079], ["O", 0.9655, 0.5301, 0.2602], ["O", 0.8005, 0.9325, 0.3129], ["O", 0.0436, 0.2023, 0.642], ["O", 0.0561, 0.1171, 0.4333], ["O", 0.3926, 0.9502, 0.3224], ["O", 0.965, 0.3134, 0.8738], ["O", 0.1225, 0.2018, 0.9878], ["O", 0.0757, 0.1421, 0.2246], ["Si", 0.1049, 0.1019, 0.5654], ["Si", 0.4624, 0.5389, 0.6874], ["O", 0.1675, 0.918, 0.3318], ["O", 0.2445, 0.2331, 0.3655], ["O", 0.2099, 0.2602, 0.7857], ["Si", 0.1125, 0.2109, 0.3347], ["Si", 0.3568, 0.6035, 0.1089], ["O", 0.6519, 0.2682, 0.396], ["Si", 0.2911, 0.8725, 0.3762], ["O", 0.1063, 0.9761, 0.6169], ["O", 0.3164, 0.8685, 0.9424], ["O", 0.0143, 0.495, 0.4813], ["Si", 0.6116, 0.897, 0.9527], ["Mg", 0.0505, 0.0629, 0.0782], ["O", 0.8881, 0.9085, 0.7825], ["O", 0.7951, 0.1296, 0.2407], ["Mg", 0.9483, 0.0442, 0.3007], ["Si", 0.8598, 0.9408, 0.916], ["Si", 0.2422, 0.2155, 0.9117], ["Si", 0.8768, 0.6078, 0.749], ["O", 0.9202, 0.2566, 0.0912], ["Si", 0.6472, 0.7221, 0.7662], ["O", 0.6691, 0.0623, 0.4353], ["O", 0.2221, 0.5457, 0.4338], ["Si", 0.9772, 0.7292, 0.9534], ["Si", 0.9285, 0.7717, 0.5382], ["Si", 0.7952, 0.919, 0.6812], ["O", 0.2993, 0.5462, 0.223], ["Si", 0.2252, 0.6435, 0.7209], ["O", 0.302, 0.0913, 0.9181], ["O", 0.7435, 0.3488, 0.2106], ["O", 0.215, 0.5963, 0.8447], ["O", 0.4378, 0.5885, 0.3989], ["O", 0.7524, 0.3732, 0.8933], ["O", 0.5058, 0.9824, 0.9148], ["O", 0.2792, 0.8769, 0.5135], ["O", 0.4246, 0.3674, 0.3802], ["O", 0.8742, 0.739, 0.4169], ["O", 0.0983, 0.7949, 0.9397], ["O", 0.9927, 0.6387, 0.0604], ["O", 0.3959, 0.0078, 0.1055], ["O", 0.6183, 0.2061, 0.6088], ["Si", 0.9649, 0.4407, 0.3661], ["O", 0.445, 0.4544, 0.7979], ["O", 0.7545, 0.6418, 0.8003], ["Si", 0.7051, 0.173, 0.7104], ["Si", 0.8556, 0.3547, 0.8015], ["O", 0.3286, 0.3132, 0.9518], ["O", 0.9379, 0.0359, 0.9674], ["O", 0.9694, 0.6444, 0.8454], ["O", 0.8704, 0.8947, 0.5672], ["O", 0.8846, 0.4711, 0.7334], ["O", 0.6937, 0.8242, 0.6837], ["O", 0.6239, 0.478, 0.3729], ["O", 0.1929, 0.8795, 0.1189], ["O", 0.0824, 0.4149, 0.0391], ["O", 0.8756, 0.8147, 0.9776], ["O", 0.8973, 0.6757, 0.6315], ["O", 0.4534, 0.6875, 0.1383], ["O", 0.7244, 0.9673, 0.9129], ["Si", 0.1662, 0.8529, 0.5917], ["Si", 0.7139, 0.378, 0.3435], ["O", 0.2995, 0.742, 0.3358], ["O", 0.4594, 0.1661, 0.4608], ["O", 0.2317, 0.1608, 0.5812], ["O", 0.6583, 0.764, 0.3288], ["Si", 0.0195, 0.3044, 0.0008], ["O", 0.6196, 0.8675, 0.0821], ["Si", 0.5966, 0.1739, 0.4787], ["Si", 0.3834, 0.2367, 0.3668], ["Si", 0.1399, 0.5031, 0.5355], ["Mg", 0.1388, 0.5494, 0.9769], ["O", 0.8134, 0.2588, 0.7118], ["O", 0.6367, 0.1918, 0.8291], ["O", 0.5934, 0.7808, 0.8768], ["O", 0.5574, 0.6366, 0.7072], ["Si", 0.7926, 0.2378, 0.1434], ["O", 0.0653, 0.7854, 0.5239], ["O", 0.127, 0.5895, 0.6389], ["Si", 0.4473, 0.0379, 0.2279], ["Si", 0.9652, 0.6529, 0.1982], ["O", 0.207, 0.7824, 0.7021]]}, "structure_after_r2scan": {"lattice_angstrom": [[11.592, -0.064, 0.294], [-0.064, 11.786, 0.313], [0.294, 0.313, 11.753]], "sites_fractional": [["Si", 0.5006, 0.4705, 0.4351], ["O", 0.5348, 0.3498, 0.9739], ["O", 0.8497, 0.7186, 0.2187], ["O", 0.5053, 0.4713, 0.5741], ["O", 0.3452, 0.606, 0.6541], ["O", 0.9979, 0.9441, 0.195], ["Si", 0.7839, 0.7845, 0.3232], ["Mg", 0.5671, 0.7426, 0.1971], ["O", 0.1823, 0.3839, 0.5798], ["Si", 0.7005, 0.0309, 0.3032], ["O", 0.2737, 0.6781, 0.0513], ["O", 0.0532, 0.3322, 0.3494], ["Si", 0.4189, 0.4063, 0.9273], ["Si", 0.3863, 0.0022, 0.9624], ["O", 0.4411, 0.1827, 0.2475], ["O", 0.6922, 0.2125, 0.0539], ["O", 0.3578, 0.4912, 0.0173], ["Si", 0.1042, 0.8654, 0.2219], ["O", 0.7569, 0.0553, 0.6974], ["O", 0.5952, 0.028, 0.2216], ["Si", 0.3142, 0.6123, 0.3457], ["Si", 0.1675, 0.2627, 0.6464], ["O", 0.8379, 0.3921, 0.4035], ["O", 0.0712, 0.7329, 0.2527], ["Si", 0.6498, 0.2814, 0.9398], ["Si", 0.2301, 0.8026, 0.0065], ["O", 0.9716, 0.5291, 0.2687], ["O", 0.7954, 0.9291, 0.3131], ["O", 0.0408, 0.1959, 0.6407], ["O", 0.0587, 0.1139, 0.4344], ["O", 0.395, 0.9621, 0.3097], ["O", 0.9602, 0.3114, 0.8585], ["O", 0.1148, 0.2011, 0.9759], ["O", 0.0686, 0.1518, 0.2252], ["Si", 0.1063, 0.0999, 0.5646], ["Si", 0.4649, 0.5461, 0.6838], ["O", 0.1711, 0.9174, 0.3252], ["O", 0.2509, 0.2257, 0.3506], ["O", 0.2088, 0.262, 0.7728], ["Si", 0.115, 0.2118, 0.3317], ["Si", 0.3699, 0.5905, 0.1086], ["O", 0.6527, 0.2614, 0.4027], ["Si", 0.2966, 0.8757, 0.3647], ["O", 0.1132, 0.9732, 0.6171], ["O", 0.3292, 0.8786, 0.9415], ["O", 0.0079, 0.4933, 0.4888], ["Si", 0.5941, 0.8901, 0.9567], ["Mg", 0.0302, 0.0767, 0.0801], ["O", 0.8866, 0.9027, 0.7902], ["O", 0.7961, 0.1296, 0.2438], ["Mg", 0.9492, 0.0435, 0.3117], ["Si", 0.8612, 0.9303, 0.9253], ["Si", 0.2374, 0.2129, 0.8978], ["Si", 0.8736, 0.6173, 0.7601], ["O", 0.9156, 0.2469, 0.0787], ["Si", 0.6416, 0.7274, 0.7706], ["O", 0.6564, 0.0519, 0.434], ["O", 0.216, 0.5672, 0.4379], ["Si", 0.9915, 0.7228, 0.9577], ["Si", 0.9252, 0.7833, 0.5407], ["Si", 0.7996, 0.9267, 0.6891], ["O", 0.2955, 0.5511, 0.2273], ["Si", 0.2227, 0.6394, 0.7193], ["O", 0.2997, 0.0921, 0.9022], ["O", 0.7508, 0.3483, 0.2121], ["O", 0.218, 0.5949, 0.8461], ["O", 0.4397, 0.5857, 0.3924], ["O", 0.7486, 0.3741, 0.8961], ["O", 0.5132, 0.9932, 0.9039], ["O", 0.2831, 0.8723, 0.502], ["O", 0.4249, 0.3651, 0.3895], ["O", 0.8632, 0.748, 0.4287], ["O", 0.1155, 0.7875, 0.9361], ["O", 0.0079, 0.6361, 0.0702], ["O", 0.3976, 0.0401, 0.0933], ["O", 0.6101, 0.1876, 0.6144], ["Si", 0.9684, 0.4368, 0.3753], ["O", 0.4475, 0.462, 0.7997], ["O", 0.7476, 0.6492, 0.812], ["Si", 0.7007, 0.1775, 0.7151], ["Si", 0.849, 0.3612, 0.7959], ["O", 0.3228, 0.3068, 0.9392], ["O", 0.9328, 0.032, 0.9668], ["O", 0.9671, 0.6464, 0.8523], ["O", 0.8759, 0.9089, 0.5705], ["O", 0.8792, 0.4839, 0.7355], ["O", 0.693, 0.8356, 0.6902], ["O", 0.6285, 0.473, 0.37], ["O", 0.1955, 0.877, 0.1141], ["O", 0.0732, 0.413, 0.0223], ["O", 0.8915, 0.8082, 0.9901], ["O", 0.8963, 0.6902, 0.6419], ["O", 0.4959, 0.6231, 0.1297], ["O", 0.7229, 0.9437, 0.9383], ["Si", 0.167, 0.8512, 0.585], ["Si", 0.7177, 0.3719, 0.3454], ["O", 0.3198, 0.7497, 0.32], ["O", 0.4531, 0.1592, 0.4643], ["O", 0.2323, 0.1645, 0.5723], ["O", 0.6514, 0.7588, 0.3274], ["Si", 0.0137, 0.3042, 0.9836], ["O", 0.5567, 0.8593, 0.0849], ["Si", 0.5904, 0.1627, 0.4839], ["Si", 0.3895, 0.235, 0.3651], ["Si", 0.1335, 0.5075, 0.5387], ["Mg", 0.1722, 0.537, 0.991], ["O", 0.8005, 0.2764, 0.7039], ["O", 0.633, 0.1961, 0.8374], ["O", 0.5773, 0.7792, 0.8796], ["O", 0.5588, 0.6451, 0.7031], ["Si", 0.7885, 0.2371, 0.144], ["O", 0.0642, 0.7923, 0.5177], ["O", 0.1221, 0.5821, 0.6473], ["Si", 0.4567, 0.0507, 0.2135], ["Si", 0.9712, 0.6531, 0.2052], ["O", 0.2025, 0.7765, 0.6952]]}, "run_times": ["r²SCAN and HSE06 on the channel in our DFT code, 2 runs (3 to 12 atoms): 8 to 30 s each on 16 vCPUs (AMD EPYC, Intel Xeon).", "melt, quench and vibrations of the glass with PET-MAD, 6 runs (116 atoms): 1,085 to 1,237 s each on 4 vCPUs (Intel Xeon).", "r²SCAN relaxation of the glass in our DFT code, 6 runs (116 atoms): 180 to 485 s each on 16 vCPUs (AMD EPYC, Intel Xeon).", "levels of the glass in our DFT code, once with HSE06 and twice with dielectric-dependent PBE0, 6 runs (116 atoms): 208 to 313 s each on 16 vCPUs (AMD EPYC).", "melt and quench of the film with PET-MAD, 16 runs (140 atoms): 2,086 to 3,187 s each on 4 vCPUs (AMD EPYC).", "relaxation of the sheet on the film with PET-MAD and D3, 16 runs (176 atoms): 376 to 740 s each on 4 vCPUs (AMD EPYC).", "r²SCAN+rVV10 relaxation of the stack in our DFT code, 16 runs (176 atoms): 54 to 127 s each on 16 vCPUs (AMD EPYC, Intel Xeon)."]}